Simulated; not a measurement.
{"formula": "Cr8P5", "space_group": "Amm2", "property": "electric field gradients and quadrupole couplings", "method": {"name": "r²SCAN", "program": "dft", "known_error": "In our tests on 74 crystals, none a known magnet or with a U, 83 quadrupole couplings lay typically 10% from the measured ones, but small ones can be far off, and in four salts with nearly degenerate d orbitals Fe's Mössbauer splittings were mostly 1.6 to 3 times too large."}, "notes": ["The gradients are for atoms at rest. Vzz is the tensor's principal value of largest size. A coupling is the size of eQVzz/h, for the isotope's tabulated quadrupole moment Q (Stone, IAEA, INDC(NDS)-0833, 2021). A site's number counts its element's sites in the structure's order.", "The gradients are those of the magnetic state, whose order, uneven filling of the orbitals or slight distortion can give a site a gradient or an asymmetry that the structure's symmetry forbids. Where it makes a site's atoms differ, the largest is given. An NQR line leaves out the hyperfine field of that order, which would split it.", "The remaining notes are on the crystal's structure and ground state.", "r²SCAN puts the magnetic metals Cr, Fe and Co too low in energy beside many of their compounds, so one that has been made can seem unstable, most of all where that element is among its competing phases.", "r²SCAN can give a metal moments that are too large, or that the real one lacks, and can choose the wrong order.", "r²SCAN's large moments on Cr made several metals' volumes over 5% too large in our tests."], "caution": "Some of these results are doubtful; see the notes after them.", "structure": {"cell": {"a": 3.422, "b": 16.615, "c": 6.235}, "sites": [["Cr", "2a", 0, 0, 0], ["Cr", "2b", 0.5, 0, 0.3718], ["Cr", "4d", 0, 0.1071, 0.6518], ["Cr", "4d", 0, 0.2343, 0.3594], ["Cr", "4e", 0.5, 0.1365, 1.0043], ["P", "2b", 0.5, 0, 0.7487], ["P", "4d", 0, 0.0963, 0.2712], ["P", "4e", 0.5, 0.2109, 0.6351]], "relaxed_in": "r²SCAN", "starting_structure": "a guess, made by putting other elements into another crystal's structure, and relaxing or resizing it with learned potentials"}, "values": {"sites": {"Cr1": {"Vzz_1e21_V_per_m2": -1.55, "asymmetry": 0.61, "Vzz_axis": "along c", "isotope": "53Cr", "quadrupole_coupling_size_MHz": 5.62, "highest_NQR_line_MHz": 2.98}, "Cr2": {"Vzz_1e21_V_per_m2": -2.56, "asymmetry": 0.4, "Vzz_axis": "along c (towards a neighbouring P)", "isotope": "53Cr", "quadrupole_coupling_size_MHz": 9.28, "highest_NQR_line_MHz": 4.76}, "Cr3": {"Vzz_1e21_V_per_m2": -3.46, "asymmetry": 0.16, "Vzz_axis": "at 19° to its shortest bond (to P)", "isotope": "53Cr", "quadrupole_coupling_size_MHz": 12.5, "highest_NQR_line_MHz": 6.3}, "Cr4": {"Vzz_1e21_V_per_m2": -1.24, "asymmetry": 0.35, "Vzz_axis": "along b", "isotope": "53Cr", "quadrupole_coupling_size_MHz": 4.5, "highest_NQR_line_MHz": 2.29}, "Cr5": {"Vzz_1e21_V_per_m2": -0.66, "asymmetry": 0.33, "Vzz_axis": "towards a neighbouring P", "isotope": "53Cr", "quadrupole_coupling_size_MHz": 2.41, "highest_NQR_line_MHz": 1.23}, "P1": {"Vzz_1e21_V_per_m2": 4.5, "asymmetry": 0.15}, "P2": {"Vzz_1e21_V_per_m2": -1.26, "asymmetry": 0.15}, "P3": {"Vzz_1e21_V_per_m2": 2.32, "asymmetry": 0.19}}}, "ground_state": {"method": "r²SCAN", "program": "dft", "energy_above_hull_meV_per_atom": 20, "magnetic_order": "antiferromagnetic"}, "notes_on_the_results": {"notes": ["At Cr1, a coarser mesh of k-points changes the gradient by 6%.", "By Löwdin's projections, Cr1's d orbitals hold 5.25 electrons, and dxy + dx²−y² − (dxz + dyz)/2 − dz² is −0.03, with z along the axis of Vzz; Cr2's d orbitals hold 5.13 electrons, and dxy + dx²−y² − (dxz + dyz)/2 − dz² is −0.21, with z along the axis of Vzz; Cr3's d orbitals hold 5.12 electrons, and dxy + dx²−y² − (dxz + dyz)/2 − dz² is −0.09, with z along the axis of Vzz. These counts move charge from anions to cations, so they compare only between sites with like neighbours, and to about 0.03 electron. A positive imbalance makes Vzz more positive, but uneven p orbitals, which aren't counted, often outweigh it.", "At P1, P2 and P3, a coarser mesh of k-points may change the gradient by up to a quarter, or by 0.04 × 10²¹ V/m² where it is small."]}, "run_times": {"this_property": ["r²SCAN single point with electric field gradients, 2 runs (26 atoms, spin-polarised): 2.1 min (160 k-points) and 2.5 min (264 k-points) on 16 vCPUs (AMD EPYC).", "r²SCAN single point (26 atoms, 264 k-points, spin-polarised): 4.1 min on 16 vCPUs (AMD EPYC).", "Together these used 2.3 vCPU-hours."]}}